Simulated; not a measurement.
{"formula": "Ca2CuRhN2", "space_group": "Pmmm", "property": "orbital make-up of the electronic states", "method": {"name": "r²SCAN, with Löwdin's projections of the states", "program": "our DFT code", "known_error": "In our tests on 61 crystals, our DFT code and VASP agreed within 0.05 eV on a centre and 1 point on a share nine times in ten, but another choice of orbitals often changes a share by 10 to 60% of itself, and typically moves a centre by 0.1 eV, or by 0.3 for an early metal's d and 0.7 for a metal's p."}, "notes": ["Our DFT code projects the states on free atoms' orbitals, made orthogonal by Löwdin's method, and our own script averages over energy, so counts and shares are approximate.", "A shell's centre is the mean energy of the middle 80% of its filled states, over all its element's atoms, and its marks are the means around their 10% and 90% points. Its count includes its share of the bonds, so a formally empty shell has one too.", "What a shell has below the lowest energy that is counted, as in the 2s bands of N, O and F, is left out, so its count can be short.", "Energies are from the Fermi level, and states are counted down to −12 eV. A shell may have gaps between its marks, so its centre is a mean and needn't be a level. Weight in a distant band can pull a mark far out, and the centre too.", "Densities of states are of both spins, and are converged to about 5%, except beside narrow peaks and in dips. Those at the Fermi level are averaged over about 0.1 eV, so beside a steep edge they take in its tail.", "The rest of the states lies in shells that aren't named, such as most elements' outer s, or in no orbital, as between the atoms. Most metals' empty p shells aren't projected on, so their neighbours' counts and shares take in part of that weight.", "The empty d shell of Ca is projected on for the shares, and not for the counts.", "The d shell of Ca is wide enough to take in part of the neighbours' states, so its weight at the Fermi level can be too high."], "structure": {"cell": {"a": 3.677, "b": 3.706, "c": 6.947}, "sites": [["Ca", "2q", 0, 0, 0.245], ["Cu", "1f", 0.5, 0.5, 0], ["Rh", "1h", 0.5, 0.5, 0.5], ["N", "1d", 0.5, 0, 0.5], ["N", "1e", 0, 0.5, 0]], "relaxed_in": "r²SCAN", "starting_structure": "a calculated one from the Open Quantum Materials Database"}, "values": {"filled_shells": {"Cu 3d": {"electrons_per_atom": 9.5, "centre_eV": -2.95, "lower_mark_eV": -4.3, "upper_mark_eV": -1.4}, "Rh 4d": {"electrons_per_atom": 8.0, "centre_eV": -2.49, "lower_mark_eV": -5.7, "upper_mark_eV": -0.9}, "N 2p": {"electrons_per_atom": 4.5, "centre_eV": -3.68, "lower_mark_eV": -6.1, "upper_mark_eV": -0.7}}, "states_at_the_fermi_level_per_eV_per_atom": 0.39, "mean_states_per_eV_per_atom_in_ranges_from_the_fermi_level": {"−1.5 to 0 eV": 0.59, "−0.3 to 0 eV": 0.57, "0 to 0.3 eV": 0.22, "0 to 1.5 eV": 0.2}, "shares_at_the_fermi_level_percent": {"N 2p": 41, "Cu 3d": 22, "Rh 4d": 20, "Ca 3d": 11, "the rest": 6}, "states_at_the_fermi_level_per_eV_per_atom_of_its_element": {"Ca 3d": 0.13, "Cu 3d": 0.52, "Rh 4d": 0.47, "N 2p": 0.49}}, "ground_state": {"method": "r²SCAN", "program": "our DFT code", "energy_above_hull_meV_per_atom": 15, "magnetic_order": "none"}, "notes_on_the_results": {"notes": ["Within 1.5 eV of the Fermi level the density of states, per eV and atom and averaged over about 0.1 eV, is highest (0.78) at −1.20 eV. Within 1.5 eV of the Fermi level it is lowest (0.16) at +0.35 eV."]}, "run_times": {"this_property": ["Our DFT code, r²SCAN single point with density of states, 2 runs (6 atoms, 500 k-points, 3,240-point k-mesh for the density of states): 16 to 17 s each on 16 vCPUs (AMD EPYC).", "Of these, the runs added for the analysis of the shells (methods run: r²SCAN) used 4.3 vCPU-minutes.", "Of these, the runs added for the analysis of the Fermi level (methods run: r²SCAN) used 4.5 vCPU-minutes.", "A calculation may also rest on runs that weren't added for it."]}}